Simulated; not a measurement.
{"formula": "Mg2CdS3", "space_group": "Fdd2", "property": "point defect", "of": {"defect": "S on Cd's site"}, "method": {"name": "HSE06 supercell at one k-point, with the atoms held where r²SCAN left them after a search in PBEsol, and corrected for its size", "program": "VASP 6.6.1, with our DFT code for the band gap and the permittivities, and pydefect 0.10.1 for the correction"}, "notes": ["Charges from +4 to −2 were calculated, in a supercell of 72 atoms whose images lie 11.5 Å apart. There, at one mean-value k-point, away from Γ, VASP relaxed 30 defect structures with PBEsol, and then, with r²SCAN, the best at each charge that the defect held. A relaxation stops, often at its first step in the second functional, once it is predicted to gain under 4 meV more in the first or 8 meV in the second, and that gain is counted. One that runs out of steps may have up to 50 meV left. The size correction (after Kumagai and Oba) uses a static permittivity of 7.0 to 7.1 by axis.", "VASP then ran HSE06 on six of the defect's structures and on the perfect cell, with the atoms held. Those are the states that were stable in r²SCAN or might become so, and the hybrid hasn't tested any other charge. The valence-band top is the perfect cell's highest level, moved by r²SCAN's step from its k-point to the true top, and the gap of 3.6 eV is HSE06's by our DFT code.", "Only the nearest neighbours are listed, so longer bonds may be left out.", "The remaining notes are on the crystal's structure and ground state.", "The gap in r²SCAN is typically 20 to 30% too narrow, by our tests."], "caution": "Some of these results are doubtful; see the notes after them.", "structure": {"cell": {"a": 8.102, "b": 24.308, "c": 11.464}, "sites": [["Mg", "8a", 0, 0, 0], ["Mg", "8a", 0, 0, 0.4994], ["Mg", "16b", 0.0008, 0.166, 0.4989], ["Cd", "16b", 0.0007, 0.3319, 0.4992], ["S", "16b", 0.0003, 0.2464, 0.3703], ["S", "16b", 0.0077, 0.0814, 0.8751], ["S", "16b", 0.0073, 0.4171, 0.8775]], "relaxed_in": "r²SCAN", "starting_structure": "a calculated one from the Alexandria database"}, "values": {"host_band_gap_eV": 3.57, "stable_charges": [2, 1, 0, -1, -2], "transition_levels": [{"charges": "+2/+1", "above_valence_band_eV": 0.3, "below_conduction_band_eV": 3.27}, {"charges": "+1/0", "above_valence_band_eV": 1.06, "below_conduction_band_eV": 2.51}, {"charges": "0/-1", "above_valence_band_eV": 2.36, "below_conduction_band_eV": 1.21}, {"charges": "-1/-2", "above_valence_band_eV": 2.41, "below_conduction_band_eV": 1.17}]}, "ground_state": {"method": "r²SCAN", "program": "our DFT code", "energy_above_hull_meV_per_atom": 21, "magnetic_order": "none"}, "notes_on_the_results": {"notes": ["As the Fermi level rises through the gap, the defect's charge goes from +2 to +1, then 0, then −1, then −2. (+2/+1) lies 0.30 eV above the valence-band top and 3.27 eV below the conduction-band bottom. (+1/0) lies 1.06 eV above the valence-band top and 2.51 eV below the conduction-band bottom. (0/−1) lies 2.36 eV above the valence-band top and 1.21 eV below the conduction-band bottom. (−1/−2) lies 2.41 eV above the valence-band top and 1.17 eV below the conduction-band bottom.", "Counting from the valence-band top, the study from r²SCAN's energies, in the same gap, has (+2/+1) at 0.40 eV; (+1/0) at 1.10 eV; (0/−1) at 2.31 eV; (−1/−2) at 2.45 eV.", "At a charge of +2, it has 4 S at 2.08 to 2.67 Å, where Cd had 4 S at 2.55 Å. At a charge of +1, with one unpaired electron and 88% of the atoms' spin on three S, it has 2 S at 2.11 Å, where Cd had 4 S at 2.55 Å (of which 2 S are now 2.94 to 2.99 Å away), and lies 0.5 Å off the site. At a charge of 0, it has 3 S at 2.22 to 2.71 Å, where Cd had 4 S at 2.55 Å (of which 1 S is now 3.44 Å away), and lies 0.9 Å off the site. At a charge of −1, with one unpaired electron and 60% of the atoms' spin on one S, it has 1 S at 2.11 Å, where Cd had 4 S at 2.55 Å (of which 3 S are now 2.85 to 3.59 Å away), and lies 1.2 Å off the site. At a charge of −2, it has 1 S at 2.14 Å and 2 Mg at 2.52 Å, where Cd had 4 S at 2.55 Å (of which 3 S are now 3.03 to 3.80 Å away), and lies 1.8 Å off the site, and one S atom has moved 1.0 Å away from the defect's site.", "That near the valence-band top, and at so high a charge, (+2/+1) may not lie in the gap at all, given the error of the correction for the cell's size.", "The charge −1 is stable by only 0.03 eV, which is within this method's error, so it may not be stable at all. HSE06 often makes so wide a gap too narrow, by a few tenths of an eV or, in the widest, by over 2 eV, so levels may lie further from one edge or both than is given, and one just inside the true gap may be missed."], "on_the_method": {"known_error": "This sort of defect wasn't checked systematically, but donors' levels deeper than 0.1 eV were 0.3 eV from measured ones on average, and anion vacancies' 0.5 eV."}}, "run_times": {"this_property": ["Our DFT code, r²SCAN single point (24 atoms, 25 k-points): 18 s on 4 vCPUs (Intel Xeon 6975P-C).", "Our DFT code, HSE06 single point (24 atoms, 15 k-points): 1.9 min on 16 vCPUs (Intel Xeon).", "Our DFT code, r²SCAN single point with band energies (24 atoms, 32 k-points, bands at 4 k-points): 29 s on 4 vCPUs (Intel Xeon 6975P-C).", "Our DFT code, r²SCAN DFPT Γ-point phonons, permittivity and Born charges with their ground state (24 atoms, 25 k-points, further k-points of its own for the field's response): 98 s on 16 vCPUs (AMD EPYC).", "pydefect, finite-size charge corrections, 35 runs: 2 to 4 s each on 4 vCPUs, summing to 90 s.", "Its runs, timed or not, include those on the perfect crystal, and the semilocal search for the defect's structures."]}}